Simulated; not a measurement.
{"formula": "Gd2SiO5", "space_group": "P2_1/c", "property": "Bader charges", "method": {"name": "r²SCAN, with Bader's analysis of the density", "program": "our DFT code", "known_error": "In our tests on over 100 crystals, our DFT code's and VASP's mean charges of an element differed by 0.01 e in the median, and by about 0.3 e at most, in perchlorates, where our DFT code's match a calculation with all the electrons."}, "notes": ["Sites are numbered by element in the order of the structure's list, and are given only where an element's atoms differ by 0.05 e or more.", "A Bader charge is not an oxidation state: in a salt it's usually smaller, and in an alloy it also counts how the atoms share the space.", "Our own script averages the atoms' charges, and gives any maximum of the density on a bond between two like atoms of a non-metal or metalloid to those atoms.", "The remaining notes are on the crystal's structure and ground state.", "The gap in r²SCAN is typically 20 to 30% too narrow, by our tests.", "r²SCAN can choose the wrong magnetic order, or give one to a crystal that really has none."], "caution": "The crystal's structure or ground state is in some doubt; see the notes after the results.", "values": {"mean_charges_e": {"Gd": 2.21, "Si": 3.31, "O": -1.54}, "charges_of_unlike_sites_e": {"Gd1": 2.17, "Gd2": 2.24, "O1": -1.59, "O2": -1.39, "O3": -1.56, "O4": -1.57, "O5": -1.6}, "mean_basin_volumes_Å3": {"Gd": 14.3, "Si": 2.8, "O": 14.4}}, "structure": {"cell": {"a": 9.137, "b": 7.047, "c": 6.748, "beta": 107.44}, "sites": [["Gd", "4e", 0.0257, 0.1246, 0.2338], ["Gd", "4e", 0.3858, 0.1464, 0.0831], ["Si", "4e", 0.2979, 0.5867, 0.039], ["O", "4e", 0.1152, 0.637, 0.9925], ["O", "4e", 0.1165, 0.1203, 0.9479], ["O", "4e", 0.2949, 0.0695, 0.356], ["O", "4e", 0.3666, 0.0427, 0.7452], ["O", "4e", 0.404, 0.7313, 0.5494]], "relaxed_in": "r²SCAN", "starting_structure": "a calculated one from the Materials Project"}, "ground_state": {"method": "r²SCAN", "program": "our DFT code", "energy_above_hull_meV_per_atom": 0, "magnetic_order": "antiferromagnetic", "kind_of_order_is_decided_in_this_method": false}, "notes_on_the_results": {"notes": ["The remaining notes are on the crystal's structure and ground state.", "The magnetic order is undecided, since the lowest states are too close to rank with confidence.", "The gap depends on the order: in r²SCAN and on the same k-points, another state, with a net moment of 3.5 μB per formula unit, has a gap that is 0.08 eV narrower."]}, "run_times": {"this_property": ["Our DFT code, r²SCAN single point with Bader charges (32 atoms, 96 k-points, spin-polarised): 2.3 min on 16 vCPUs (AMD EPYC)."]}}